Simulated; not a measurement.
{"formula": "Cs2Sn2O3", "space_group": "Pnma", "property": "dielectric response", "method": {"name": "r²SCAN perturbation theory for the field, and r²SCAN+rVV10 finite displacements for the vibrations, at 0 K", "program": "dft", "known_error": "In our tests against measurements, in r²SCAN, electronic permittivities of main-group and closed-shell compounds were typically 4% too high (65 crystals), and static ones under 20 were 4% off (85, mostly measured at room temperature)."}, "notes": ["The indices and the reflectance, at normal incidence, hold well below the gap and above the vibrations, and the polarisability is by Clausius and Mossotti's relation. A single permittivity is a mean over directions, and the single index and the reflectance follow from the mean electronic permittivity. The principal indices are listed lowest first, and the birefringence is their spread.", "Tensors have x along a and y in the plane of a and b, and a Born tensor is that of the atom at its site's listed position, with a row for each direction of the field. An element's sites are numbered in the structure's order.", "The listed frequencies are harmonic, at Γ and transverse, with each degenerate set given once. Stability away from Γ wasn't calculated.", "The values leave out spin–orbit coupling.", "The remaining notes are on the crystal's structure and ground state.", "The gap in r²SCAN+rVV10 is typically 20 to 30% too narrow, by our tests."], "caution": "Some of these results are doubtful; see the notes after them.", "values": {"static_permittivity": 7.6, "electronic_permittivity": 3.79, "ionic_permittivity": 3.81, "refractive_index": 1.95, "principal_refractive_indices": [1.888, 1.948, 2.0], "birefringence": 0.113, "reflectance_below_the_gap": 0.103, "electronic_polarisability_Å3_per_formula_unit": 21.1, "static_permittivity_tensor": [[5.92, 0, 0], [0, 8.59, 0], [0, 0, 8.29]], "electronic_permittivity_tensor": [[3.56, 0, 0], [0, 4.0, 0], [0, 0, 3.8]], "born_charges_e": [{"site": "Cs1", "mean": 1.32, "tensor": [[1.42, 0, 0.26], [0, 1.21, 0], [0.25, 0, 1.32]]}, {"site": "Cs2", "mean": 1.31, "tensor": [[1.08, 0, 0.06], [0, 1.56, 0], [0.14, 0, 1.3]]}, {"site": "Sn1", "mean": 1.88, "tensor": [[1.34, 0, -0.29], [0, 2.29, 0], [0.1, 0, 2.01]]}, {"site": "Sn2", "mean": 2.02, "tensor": [[1.51, 0, -0.19], [0, 2.42, 0], [-0.47, 0, 2.12]]}, {"site": "O1", "mean": -2.17, "tensor": [[-2.22, 0, 0.48], [0, -1.37, 0], [1.38, 0, -2.91]]}, {"site": "O2", "mean": -2.18, "tensor": [[-1.56, -0.43, 0], [-0.59, -3.05, -1.19], [-0.08, -1.04, -1.92]]}], "infrared_active_frequencies_cm-1": [45, 50, 56, 57, 62, 65, 68, 78, 79, 90, 95, 97, 100, 112, 113, 126, 153, 170, 238, 252, 266, 365, 371, 399, 423, 461, 508, 519, 583, 638, 648], "permittivity_that_each_adds": [0.38, 0.02, 0.39, 0.02, 0.07, 0.02, 0.0, 0.2, 0.3, 0.18, 0.12, 0.01, 0.19, 0.18, 0.01, 0.03, 0.01, 0.01, 0.18, 0.38, 0.02, 0.01, 0.01, 0.0, 0.04, 0.16, 0.38, 0.43, 0.06, 0.01, 0.0], "other_optical_frequencies_cm-1": [13, 23, 35, 41, 43, 44, 49, 51, 55, 57, 62, 64, 64, 65, 70, 71, 80, 82, 92, 97, 103, 104, 109, 109, 114, 114, 125, 153, 155, 155, 169, 227, 227, 237, 252, 268, 366, 372, 383, 383, 400, 418, 486, 508, 519, 520, 520, 594, 637, 642], "highest_polar_longitudinal_frequency_cm-1": 648}, "structure": {"cell": {"a": 13.623, "b": 6.087, "c": 8.839}, "sites": [["Cs", "4c", 0.0934, 0.25, 0.1662], ["Cs", "4c", 0.3701, 0.25, 0.9693], ["Sn", "4c", 0.1318, 0.25, 0.7221], ["Sn", "4c", 0.303, 0.25, 0.4226], ["O", "4c", 0.1587, 0.25, 0.4944], ["O", "8d", 0.2264, 0.5026, 0.7691]], "relaxed_in": "r²SCAN+rVV10", "starting_structure": "a measured one from the Crystallography Open Database"}, "ground_state": {"method": "r²SCAN+rVV10", "program": "dft", "energy_above_hull_meV_per_atom": 0, "magnetic_order": "none"}, "notes_on_the_results": {"notes": ["Of the 3.81 that the ions add to the mean permittivity, 0.43 comes from the vibration at 519 cm⁻¹ (kinetic energy 93% O), 0.39 from that at 56 cm⁻¹ (84% Cs and 14% Sn) and 0.38 from that at 252 cm⁻¹ (92% O). The lowest vibration that adds 0.1 or more is at 45 cm⁻¹ (61% Cs and 31% Sn), and adds 0.38. The polar vibrations' mean frequency, weighted by what each adds and taken over inverse squares, is 86 cm⁻¹.", "The lowest optical vibration's kinetic energy is 47% Cs and 44% Sn, and the highest one's 95% O.", "The lowest frequency is too near zero to tell whether the crystal would distort, since for such a vibration a real one under 20 cm⁻¹ can't be told from an imaginary one.", "The structure's symmetry forbids piezoelectricity."]}, "run_times": {"this_property": ["r²SCAN+rVV10 finite-difference Γ-point phonons with their ground state (28 atoms, 24 k-points): 4.0 min on 16 vCPUs (AMD EPYC).", "r²SCAN DFPT permittivity and Born charges with their ground state (28 atoms, 24 k-points, further k-points of its own for the field's response): 57 s on 16 vCPUs (AMD EPYC).", "Together these used 79 vCPU-minutes."]}}